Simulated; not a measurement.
{"formula": "Ca3Ga2P4", "space_group": "Pnnm", "property": "effective masses", "method": {"name": "r²SCAN without spin–orbit coupling or phonons, as the bare bands' conductivity masses, averaged over each edge's carriers at 300 K", "program": "The DFT code and BoltzTraP2 26.3.1", "known_error": "In our tests against HSE06 with spin–orbit coupling, r²SCAN's mean masses were 8% off for the electrons of 12 semiconductors and 13% off for the holes of nine, which were mostly too light."}, "notes": ["A carrier's mass is the harmonic mean over directions.", "The distance to the next band is the least at one k-point, among the states within 0.1 eV of the edge."], "structure": {"cell": {"a": 6.474, "b": 15.304, "c": 4.01}, "sites": [["Ca", "2a", 0, 0, 0], ["Ca", "4g", 0.2856, 0.1974, 0], ["Ga", "4g", 0.1304, 0.4148, 0], ["P", "4g", 0.2333, 0.5654, 0], ["P", "4g", 0.2507, 0.836, 0]], "relaxed_in": "r²SCAN", "starting_structure": "a calculated one from the Alexandria database"}, "values": {"electron_mass_mₑ": 0.36, "electron_masses_by_direction_mₑ": {"along c": 0.14, "along b": 1.5, "along a": 2.3}, "electron_density_of_states_mass_mₑ": 0.76, "effective_density_of_conduction_states_at_300_K_per_cm3": 1.7e+19, "conduction_bottom_at": "Γ", "distance_to_the_next_conduction_band_eV": 0.0, "hole_mass_mₑ": 0.49, "hole_masses_by_direction_mₑ": {"along c": 0.29, "along b": 0.64, "along a": 0.85}, "hole_density_of_states_mass_mₑ": 0.73, "effective_density_of_valence_states_at_300_K_per_cm3": 1.6e+19, "valence_top_at": "Γ", "distance_to_the_next_valence_band_eV": 0.0}, "ground_state": {"method": "r²SCAN", "program": "dft", "energy_above_hull_meV_per_atom": 0, "magnetic_order": "none"}, "notes_on_the_results": {"notes": ["The remaining notes are on the crystal's structure and ground state.", "At its size, the gap in r²SCAN is typically 20 to 40% too narrow, by our tests, and can be under half the real one."]}, "run_times": {"this_property": ["r²SCAN single point with band energies, 6 runs (18 atoms, 56 k-points): from 12 s (bands at 36 k-points) to 32 s (bands at 320 k-points) on 16 vCPUs (AMD EPYC), summing to 2.1 min.", "BoltzTraP2, band interpolation and Boltzmann transport (18 atoms, 6 bands, 566 irreducible k-points): 11 s on 4 vCPUs (AMD EPYC).", "Together these used 35 vCPU-minutes."]}}